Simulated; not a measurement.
{"material": "amorphous SiO₂/largely crystalline HfO₂ with an oxide layer of Zr", "family": "dipole layers between amorphous silica and largely crystalline hafnia", "design": {"dopant": "Zr", "codopant": null, "share": 50}, "added_cations_1e14_per_cm2": {"Zr": 7.26}, "method": "Learned potentials made this structure. NEP89 quenched the two films, and PET-MAD relaxed them, and then, with every mass set to 25 u, melted the middle of the stack at 5000 K, held it at 3200 K for 4.5 ps, cooled it to 1400 K in 9 ps and then to 100 K, and relaxed it. r²SCAN at 500 eV (PAW, Γ point, dipole correction) then relaxed it for up to 12 steps, towards 0.12 eV/Å. Atoms tagged 0 stayed where the potentials put them, and those tagged 2 moved as one body. The undoped stacks' and crystalline oxides' values were calculated beforehand in the DFT code, with the same PAW files. A threshold shift is the vacuum step of a blank, which is the same stack with a layer of HfO₂, less this stack's.", "check_against_measurements": "This method missed its check: for six elements, differences between mean shifts were 0.32 V off, where 0.25 was allowed and predicting no change gives 0.44. That supports a large change's direction, and not its size. The other quantities are unchecked. No measured shift was compared for Zr.", "limits": "There is no silicon channel, gate metal or fixed charge, and the layer was put at the interface by hand. The potentials have no explicit long-range electrostatics. PET-MAD's energies favour large dipoles more than r²SCAN's do, so it probably exaggerates differences between layers. The slab's free faces can set its gap. The melt's height is fixed by an assumed volume for each oxide, which the added thickness mostly repeats.", "note": "This is one small glass. Its step scatters from glass to glass by 0.6 to 1.2 V, depending on the layer, so only the mean of many is a prediction. A state's shares are as the DFT code divides it among the atoms, and another division would give other shares.", "zero_of_the_shifts": "The blank only adds HfO₂ to HfO₂, which should shift nothing, yet its vacuum step lies 0.26 ± 0.05 V from that of the stack with no layer, for an unknown cause. So the zero of these shifts is unsure by about that much, and those from the blank were mostly more negative than the measured ones. This layer's mean shift is negative from the blank and positive from the stack with no layer, so the calculation doesn't show which way it moves a threshold.", "threshold_shift_of_all_cells_V": {"mean": -0.075, "standard_error": 0.065, "cells": 125, "mean_from_the_stack_with_no_layer": 0.199}, "r2SCAN": {"vacuum_step_hafnia_less_silica_eV": -1.181, "slab_gap_eV": 4.222, "highest_filled_state_shares": {"O": 0.95, "Si": 0.02, "Hf": 0.0, "Zr": 0.03}, "lowest_empty_state_shares": {"O": 0.39, "Si": 0.0, "Hf": 0.59, "Zr": 0.02}, "threshold_shift_V": 0.213, "largest_force_left_eV_per_angstrom": 0.107, "dopants": {"Zr": {"effective_coordination_number": 4.92, "oxygen_bond_angstrom": 2.058, "share_of_its_oxygens_on_Si": 0.44, "share_of_its_oxygens_on_Hf": 0.53}}, "Si_O_Si_bridges": 41, "oxygens_on_one_Si": 15, "O_O_bonds": 0}, "structure_from_the_learned_potentials": {"cell_angstrom": [10.5, 10.5, 29.0], "elements": "O O O Si O O Si O O Si Si Si O O Si Si O Si O Si O Si Si Si O O Si O Si O O O Si Si O O Si O O Si O O Si O O O O O O O O O O Si O Si Si O O Si O O O O O O O O Si O O O O Hf Hf O O O O O O O O Hf Hf O O Hf O O O Hf O O O O Hf Hf O O O O Hf O Hf O O O Hf O Hf Hf O O O O O Hf Hf Hf O O O Hf Hf O O Hf O Hf O O O Hf O Hf O O O O Hf O Hf O O O O Zr Zr O O O Zr Zr O O Zr O O O Zr O O O Zr Zr O O", "tags": "011011110011110001000010000011011101011110111101000011001110011110001010212112212221211212111111112222111222212212111221122122111222221121122211111111111111111111111111", "positions_angstrom": [[9.99, 1.163, 5.223], [7.103, 0.917, 10.95], [4.666, 3.598, 13.358], [6.334, 0.602, 7.013], [9.943, 7.859, 9.142], [8.163, 6.232, 14.824], [8.53, 4.072, 11.701], [2.776, 0.096, 11.461], [8.33, 4.993, 7.716], [7.31, 4.896, 8.98], [0.225, 1.423, 9.029], [4.208, 7.616, 9.613], [7.948, 9.073, 10.195], [0.728, 2.422, 10.221], [10.016, 8.405, 7.604], [2.273, 7.023, 6.833], [2.165, 5.665, 5.935], [8.564, 6.783, 13.197], [5.89, 4.426, 8.299], [10.462, 2.546, 6.012], [2.137, 4.033, 8.004], [7.879, 7.685, 5.79], [3.23, 2.942, 13.724], [8.198, 4.75, 6.099], [9.816, 9.944, 7.103], [5.176, 10.099, 6.461], [4.969, 8.501, 6.683], [7.59, 0.715, 5.994], [7.791, 1.212, 12.411], [7.463, 6.446, 9.557], [8.616, 7.689, 7.227], [2.475, 4.28, 17.938], [1.1, 3.562, 11.296], [8.56, 7.583, 10.011], [2.608, 6.528, 8.358], [7.886, 3.988, 10.201], [9.007, 10.452, 5.778], [2.05, 3.156, 12.578], [4.107, 5.898, 9.859], [7.844, 0.119, 9.741], [0.659, 9.185, 10.987], [3.49, 7.952, 6.238], [2.011, 3.494, 16.55], [5.093, 9.043, 13.415], [9.268, 0.838, 9.459], [7.924, 2.84, 12.552], [8.546, 9.016, 5.026], [10.14, 4.135, 11.794], [6.987, 0.029, 8.378], [0.841, 7.789, 6.882], [8.214, 6.169, 5.256], [1.482, 3.083, 5.652], [5.078, 7.931, 10.965], [4.645, 7.72, 12.524], [6.249, 7.796, 5.945], [5.566, 3.624, 6.9], [2.735, 5.158, 9.2], [8.072, 3.78, 15.753], [1.374, 0.25, 9.049], [2.477, 4.132, 6.42], [10.492, 2.224, 7.595], [6.924, 0.797, 13.71], [3.051, 7.874, 12.73], [2.906, 8.625, 9.687], [5.378, 6.412, 13.149], [5.664, 2.043, 7.213], [4.088, 3.887, 6.272], [4.992, 8.235, 8.272], [1.98, 9.813, 10.29], [6.736, 4.058, 5.852], [1.87, 4.748, 10.491], [9.41, 3.754, 5.669], [3.5, 0.469, 21.96], [1.611, 0.608, 19.052], [2.087, 5.726, 22.445], [2.042, 1.929, 17.024], [1.737, 7.329, 18.608], [8.708, 2.227, 23.925], [8.71, 9.223, 23.926], [5.219, 2.215, 16.696], [0.972, 0.476, 22.16], [6.223, 3.978, 22.16], [0.65, 9.227, 23.972], [6.378, 2.265, 18.254], [10.004, 0.476, 23.552], [0.037, 8.236, 15.935], [9.049, 7.219, 11.516], [2.088, 9.226, 22.445], [3.4, 1.351, 14.127], [8.709, 5.728, 23.927], [2.386, 2.166, 20.243], [8.646, 4.154, 19.896], [10.182, 6.909, 13.549], [7.571, 9.134, 20.455], [9.896, 5.97, 19.895], [5.759, 5.345, 15.798], [3.526, 7.325, 19.654], [9.618, 9.797, 16.772], [8.752, 7.47, 21.968], [3.458, 9.224, 23.918], [8.752, 0.471, 21.969], [0.65, 2.227, 23.973], [8.443, 7.448, 19.72], [4.966, 8.833, 19.844], [0.779, 5.518, 18.534], [6.224, 0.478, 22.16], [3.499, 3.973, 21.962], [0.971, 3.976, 22.157], [4.752, 7.476, 23.547], [2.434, 9.619, 20.234], [7.34, 9.227, 22.453], [2.086, 2.227, 22.445], [10.31, 0.935, 19.642], [5.898, 2.226, 23.973], [4.946, 2.435, 19.684], [6.265, 0.257, 18.903], [7.685, 2.289, 20.297], [4.751, 0.475, 23.545], [10.004, 3.975, 23.551], [4.435, 0.27, 20.067], [4.083, 7.939, 17.67], [0.973, 7.475, 22.159], [6.225, 7.478, 22.162], [3.534, 3.977, 19.815], [4.752, 3.976, 23.546], [5.898, 5.726, 23.974], [10.14, 3.665, 18.642], [10.45, 6.304, 15.463], [9.174, 0.405, 12.444], [7.338, 2.227, 22.452], [3.457, 2.224, 23.915], [3.459, 5.727, 23.917], [0.652, 5.725, 23.972], [10.004, 7.475, 23.551], [2.104, 5.485, 20.288], [5.869, 8.918, 17.867], [3.501, 7.472, 21.96], [3.652, 0.306, 18.252], [1.082, 9.868, 17.564], [8.749, 3.974, 21.969], [7.339, 5.727, 22.454], [5.898, 9.228, 23.973], [8.463, 0.368, 19.75], [9.545, 6.045, 17.276], [9.164, 9.141, 18.65], [7.97, 8.339, 13.413], [0.933, 9.661, 13.705], [6.112, 4.815, 13.984], [6.691, 9.567, 14.566], [7.876, 5.319, 12.583], [2.862, 3.623, 15.18], [8.252, 1.381, 17.873], [2.834, 9.816, 13.344], [7.47, 5.597, 16.75], [7.745, 9.172, 16.268], [2.964, 9.61, 15.482], [10.025, 9.099, 12.531], [7.376, 4.086, 18.252], [0.516, 4.062, 16.166], [1.801, 6.395, 16.075], [9.392, 2.745, 16.739], [9.861, 1.064, 15.86], [7.458, 5.747, 20.378], [7.064, 7.254, 18.125], [2.145, 8.269, 16.758], [3.793, 0.885, 16.243], [4.556, 5.653, 19.529], [5.394, 9.976, 16.172]]}, "structure_after_r2SCAN": {"cell_angstrom": [10.5, 10.5, 29.0], "elements": "O O O Si O O Si O O Si Si Si O O Si Si O Si O Si O Si Si Si O O Si O Si O O O Si Si O O Si O O Si O O Si O O O O O O O O O O Si O Si Si O O Si O O O O O O O O Si O O O O Hf Hf O O O O O O O O Hf Hf O O Hf O O O Hf O O O O Hf Hf O O O O Hf O Hf O O O Hf O Hf Hf O O O O O Hf Hf Hf O O O Hf Hf O O Hf O Hf O O O Hf O Hf O O O O Hf O Hf O O O O Zr Zr O O O Zr Zr O O Zr O O O Zr O O O Zr Zr O O", "tags": "011011110011110001000010000011011101011110111101000011001110011110001010212112212221211212111111112222111222212212111221122122111222221121122211111111111111111111111111", "positions_angstrom": [[9.99, 1.163, 5.223], [7.065, 0.936, 10.902], [4.604, 3.492, 13.352], [6.334, 0.602, 7.013], [9.927, 7.84, 9.13], [7.994, 6.305, 14.754], [8.489, 4.061, 11.69], [2.761, 0.052, 11.42], [8.33, 4.993, 7.716], [7.31, 4.896, 8.98], [0.22, 1.414, 9.01], [4.174, 7.594, 9.585], [7.961, 9.085, 10.199], [0.705, 2.418, 10.192], [10.016, 8.405, 7.604], [2.273, 7.023, 6.833], [2.165, 5.665, 5.935], [8.429, 6.795, 13.119], [5.89, 4.426, 8.299], [10.462, 2.546, 6.012], [2.137, 4.033, 8.004], [7.879, 7.685, 5.79], [3.132, 2.897, 13.659], [8.198, 4.75, 6.099], [9.816, 9.944, 7.103], [5.176, 10.099, 6.461], [4.969, 8.501, 6.683], [7.59, 0.715, 5.994], [7.706, 1.211, 12.382], [7.415, 6.456, 9.519], [8.616, 7.689, 7.227], [2.155, 4.235, 17.794], [1.044, 3.572, 11.252], [8.522, 7.579, 9.965], [2.608, 6.528, 8.358], [7.887, 3.979, 10.18], [9.007, 10.452, 5.778], [2.005, 3.145, 12.493], [4.078, 5.865, 9.86], [7.839, 0.126, 9.73], [0.607, 9.213, 10.921], [3.49, 7.952, 6.238], [1.722, 3.461, 16.384], [4.992, 8.914, 13.394], [9.268, 0.831, 9.449], [7.861, 2.834, 12.529], [8.546, 9.016, 5.026], [10.094, 4.113, 11.789], [6.987, 0.029, 8.378], [0.841, 7.789, 6.882], [8.214, 6.169, 5.256], [1.482, 3.083, 5.652], [5.039, 7.914, 10.933], [4.596, 7.587, 12.472], [6.249, 7.796, 5.945], [5.566, 3.624, 6.9], [2.702, 5.153, 9.199], [7.713, 3.82, 15.464], [1.379, 0.256, 9.003], [2.477, 4.132, 6.42], [10.492, 2.224, 7.595], [6.764, 0.802, 13.625], [2.99, 7.75, 12.653], [2.872, 8.606, 9.64], [5.354, 6.283, 13.031], [5.664, 2.043, 7.213], [4.088, 3.887, 6.272], [4.992, 8.235, 8.272], [1.954, 9.799, 10.239], [6.736, 4.058, 5.852], [1.777, 4.783, 10.454], [9.41, 3.754, 5.669], [3.164, 0.523, 21.777], [1.318, 0.64, 18.891], [1.751, 5.779, 22.262], [1.763, 1.901, 16.854], [1.462, 7.424, 18.528], [8.372, 2.281, 23.742], [8.374, 9.277, 23.743], [4.929, 2.259, 16.556], [0.636, 0.53, 21.977], [5.887, 4.031, 21.977], [0.314, 9.28, 23.789], [6.083, 2.358, 18.105], [9.668, 0.529, 23.369], [-0.151, 8.206, 15.805], [8.979, 7.191, 11.462], [1.752, 9.279, 22.263], [3.237, 1.297, 14.04], [8.373, 5.781, 23.744], [2.095, 2.19, 20.074], [8.382, 4.222, 19.707], [10.051, 6.864, 13.478], [7.258, 9.187, 20.26], [9.626, 6.016, 19.73], [5.536, 5.434, 15.679], [3.24, 7.404, 19.542], [9.436, 9.777, 16.628], [8.415, 7.524, 21.785], [3.122, 9.277, 23.735], [8.416, 0.525, 21.786], [0.314, 2.28, 23.79], [8.192, 7.506, 19.586], [4.65, 8.938, 19.744], [0.542, 5.583, 18.361], [5.888, 0.532, 21.977], [3.163, 4.027, 21.779], [0.635, 4.029, 21.974], [4.416, 7.529, 23.364], [2.078, 9.658, 20.087], [7.004, 9.281, 22.27], [1.75, 2.281, 22.262], [9.99, 1.019, 19.359], [5.562, 2.28, 23.79], [4.652, 2.52, 19.548], [5.983, 0.358, 18.794], [7.386, 2.363, 20.118], [4.415, 0.529, 23.363], [9.668, 4.029, 23.368], [4.15, 0.393, 19.935], [3.833, 7.986, 17.574], [0.637, 7.529, 21.976], [5.889, 7.531, 21.979], [3.223, 4.029, 19.646], [4.416, 4.029, 23.363], [5.562, 5.779, 23.791], [9.847, 3.731, 18.422], [10.201, 6.24, 15.368], [9.089, 0.405, 12.451], [7.002, 2.281, 22.269], [3.121, 2.278, 23.733], [3.122, 5.781, 23.734], [0.315, 5.778, 23.789], [9.668, 7.529, 23.368], [1.785, 5.513, 20.122], [5.581, 8.991, 17.806], [3.165, 7.525, 21.778], [3.382, 0.351, 18.129], [0.879, 9.884, 17.388], [8.413, 4.028, 21.786], [7.003, 5.78, 22.271], [5.562, 9.282, 23.79], [8.155, 0.436, 19.567], [9.258, 6.059, 17.148], [8.932, 9.174, 18.51], [7.868, 8.366, 13.306], [0.84, 9.563, 13.632], [6.082, 4.675, 13.973], [6.542, 9.565, 14.487], [7.817, 5.295, 12.55], [2.66, 3.602, 15.071], [7.91, 1.476, 17.695], [2.748, 9.692, 13.262], [7.186, 5.742, 16.661], [7.593, 9.127, 16.131], [2.833, 9.542, 15.387], [9.922, 9.086, 12.439], [7.119, 4.156, 18.046], [0.234, 4.003, 15.915], [1.477, 6.287, 16.229], [9.047, 2.784, 16.528], [9.57, 1.08, 15.744], [7.175, 5.799, 20.19], [6.779, 7.334, 18.005], [1.899, 8.252, 16.646], [3.552, 0.872, 16.122], [4.243, 5.706, 19.401], [5.232, 10.03, 16.099]]}, "run_times": ["melt and quench of 2 cells with the learned potential PET-MAD, 64 runs (168 atoms): 2,068 to 5,684 s each on 4 vCPUs (AMD EPYC, Intel Xeon).", "r²SCAN relaxation, 127 runs (168 atoms): 86 to 1,013 s each on 16 vCPUs (AMD EPYC, Intel Xeon).", "HSE06 single point, 4 runs (168 atoms): 453 to 601 s each on 16 vCPUs (AMD EPYC)."]}